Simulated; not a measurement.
{"formula": "RbSrNbSe4", "space_group": "P2_1/m", "property": "effective masses", "method": {"name": "r²SCAN+rVV10 without spin–orbit coupling or phonons, as the bare bands' conductivity masses, averaged over each edge's carriers at 300 K", "program": "The DFT code and BoltzTraP2 26.3.1", "known_error": "In our tests against HSE06 with spin–orbit coupling, r²SCAN's mean masses were 8% off for the electrons of 12 semiconductors and 13% off for the holes of nine, which were mostly too light."}, "notes": ["A carrier's mass is the harmonic mean over directions.", "The distance to the next band is the least at one k-point, among the states within 0.1 eV of the edge.", "Coordinates of k are in the reciprocal axes of the conventional cell.", "The remaining notes are on the crystal's structure and ground state.", "The gap in r²SCAN+rVV10 is typically 20 to 30% too narrow, by our tests."], "structure": {"cell": {"a": 7.142, "b": 7.143, "c": 9.336, "beta": 108.19}, "sites": [["Rb", "2e", 0.2263, 0.25, 0.4326], ["Sr", "2e", 0.2698, 0.25, 0.9506], ["Nb", "2e", 0.7087, 0.25, 0.8123], ["Se", "2e", 0.9031, 0.25, 0.0721], ["Se", "2e", 0.9102, 0.25, 0.6498], ["Se", "4f", 0.4867, 0.5112, 0.7659]], "relaxed_in": "r²SCAN+rVV10", "starting_structure": "a calculated one from the Alexandria database"}, "values": {"electron_mass_mₑ": 1.3, "electron_masses_by_direction_mₑ": {"along b": 0.65, "along [10−1]": 1.7, "at 15° from [101]": 3.6}, "electron_density_of_states_mass_mₑ": 1.6, "effective_density_of_conduction_states_at_300_K_per_cm3": 5e+19, "conduction_bottom_at": "Γ", "distance_to_the_next_conduction_band_eV": 0.24, "hole_mass_mₑ": 1.1, "hole_masses_by_direction_mₑ": {"along b": 0.46, "at 18° from a": 2.2, "at 18° from the normal to the ab plane": 9.2}, "hole_density_of_states_mass_mₑ": 3.2, "effective_density_of_valence_states_at_300_K_per_cm3": 1.4e+20, "valence_top_at": "near k = (0.35, 0, 0.23)", "distance_to_the_next_valence_band_eV": 0.02}, "ground_state": {"method": "r²SCAN+rVV10", "program": "dft", "energy_above_hull_meV_per_atom": 15, "magnetic_order": "none"}, "run_times": {"this_property": ["r²SCAN+rVV10 single point with band energies, 6 runs (14 atoms, 24 k-points): from 9 s (bands at 39 k-points) to 49 s (bands at 320 k-points) on 16 vCPUs (Intel Xeon), summing to 3.2 min.", "r²SCAN+rVV10 single point with band energies (14 atoms, 24 k-points, bands at 1 k-point): 27 s on 4 vCPUs (Intel Xeon).", "BoltzTraP2, band interpolation and Boltzmann transport (14 atoms, 8 bands, 527 irreducible k-points): 30 s on 4 vCPUs (Intel Xeon).", "Together these used 55 vCPU-minutes."]}}